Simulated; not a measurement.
{"material": "amorphous Ta₀.₉Ga₀.₁O₂.₄ on monolayer WSe₂", "family": "amorphous insulators on monolayer channels", "design": {"channel": "WSe2", "host": "Ta", "guest": "Ga", "share": 0.1, "nitrogen": 0}, "what": "one periodic stack of amorphous Ta₀.₉Ga₀.₁O₂.₄ and monolayer WSe₂, with two interfaces", "formula": "Ga3Ta31W12H8O86Se24", "method": "A stack is periodic, with one perfect trigonal prismatic sheet of 12 formula units between the two faces of a film of the insulator. The film was melted and quenched alone by the learned potential PET-MAD, with every mass set to 25 u, and four hydrogens on each face, which extra anions balance (two H₂O in an oxide). Restraints kept it within 21 Å, the anions apart, and each hydrogen on an anion near its face. That potential, with D3's dispersion, laid the sheet on the film and set the stack's height. Then r²SCAN+rVV10 relaxed its atoms for up to about eight steps at Γ, and r²SCAN at one other k-point lined up the sheet and the film's middle by the potentials at their atoms. The insulator's edges are medians over 6 cells of the glass alone, which PET-MAD quenched and r²SCAN relaxed. They are from PBE0 with 1/ε∞ of exact exchange, in one snapshot of PET-MAD's zero-point and 300 K vibrations. The sheet is cut from the 2H crystal, as r²SCAN+rVV10 relaxes that. Its edges are the free sheet's in HSE06, each moved as spin–orbit coupling moves r²SCAN's. The code is our DFT code, but for the crystal, the spin–orbit shifts and the glass's ε∞, which are VASP's.", "check_against_measurements": {"summary": "This method failed its check, against 20 barriers for holes by photoemission on MoS₂ and WS₂ of one or more layers. A change of insulator was 1.31 eV off (root mean square), where 0.5 was allowed and predicting no change gives 1.28. The values were 1.0 eV off, and the worst, one each of TiO₂ and ZnO, 2.5 eV. Three changes of channel on silica were 0.95 eV off, against 0.57. Six conduction edges by internal photoemission were from 0.4 eV too low to 1.4 eV too high. These figures are from before hydrogen was tethered to the anions in the melt. The channel's gap, which the barrier for electrons subtracts, is unchecked, as are the density, the permittivity and the bonds.", "properties": {}}, "caveats": ["The barriers rest on the dipoles of the film's faces, which the potential and the assumed amount of hydrogen set, and the standard errors leave that out. The potential feels no long-range field, and nothing keeps a film unpolarised. So a stack's barriers are for the film's middle, between faces whose own can differ by 2 eV. An insulator that is grown on a sheet may meet it quite differently, and its screening of the sheet's gap isn't included.", "A stack has a gap if r²SCAN gives it over 0.3 eV at its one k-point. The others are averaged in, and the mean is unsound if they are the majority.", "By our own rule, a cell is partly crystallised if its cations' strongest Bragg peak is over half a perfect crystal's. Glassy ones have 0.15 to 0.4 of it, and some lie between.", "The hybrid's gaps of these glasses can miss those of real films by about 2 eV either way. Silica's is 9.9 eV against a measured 8.9 (Afanas'ev and Stesmans, 2000).", "The quick quench leaves defects in some films, such as molecules of water, or silicon with under four anions."], "this_stack": {"electron_barrier_ev": 0.492, "hole_barrier_ev": 3.402, "r2scan_gap_at_one_k_point_ev": 2.009}, "mean_of_all_stacks": {"electron_barrier_ev": 0.244, "hole_barrier_ev": 3.649, "percent_with_a_gap": 100.0}, "partly_crystallised": false, "strongest_bragg_peak_of_the_cations": 0.309, "closest_pair_across_without_hydrogen": {"atoms": "Se–O", "angstrom": 3.17}, "hydrogens_on_no_anion": 0, "oxygens_with_two_or_more_hydrogens": 1, "quench_ps": 13.8, "structure_from_learned_potential": {"lattice_angstrom": [[11.424, 0.0, 0.0], [-5.712, 9.894, 0.0], [0.0, 0.0, 27.668]], "sites_fractional": [["W", 0.1702, 0.6658, 0.054], ["Se", 0.8366, 0.3328, 0.9948], ["Se", 0.8359, 0.3328, 0.1145], ["W", 0.3376, 0.9991, 0.0533], ["Se", 0.0028, 0.6648, 0.994], ["Se", 0.0032, 0.6656, 0.1143], ["W", 0.1708, 0.1654, 0.0543], ["Se", 0.8362, 0.833, 0.9948], ["Se", 0.8362, 0.831, 0.1141], ["W", 0.3367, 0.4995, 0.054], ["Se", 0.0035, 0.1654, 0.9952], ["Se", 0.0039, 0.1658, 0.1145], ["W", 0.5033, 0.8323, 0.0538], ["Se", 0.1687, 0.498, 0.994], ["Se", 0.1703, 0.4997, 0.1143], ["W", 0.5026, 0.3319, 0.0535], ["Se", 0.1696, 0.9987, 0.9937], ["Se", 0.1721, 0.9984, 0.1134], ["W", 0.6685, 0.6649, 0.0539], ["Se", 0.3358, 0.332, 0.9937], ["Se", 0.3372, 0.3328, 0.114], ["W", 0.8364, 0.999, 0.0548], ["Se", 0.5029, 0.6655, 0.9935], ["Se", 0.503, 0.6659, 0.1142], ["W", 0.6696, 0.1658, 0.0542], ["Se", 0.3367, 0.8317, 0.9934], ["Se", 0.3369, 0.833, 0.1139], ["W", 0.836, 0.499, 0.0542], ["Se", 0.5043, 0.1659, 0.9933], ["Se", 0.5026, 0.1657, 0.1138], ["W", 0.0036, 0.8318, 0.0542], ["Se", 0.6704, 0.499, 0.9936], ["Se", 0.6681, 0.4983, 0.1134], ["W", 0.0031, 0.3326, 0.0546], ["Se", 0.6716, 0.0001, 0.9942], ["Se", 0.669, 0.9989, 0.1143], ["O", 0.9188, 0.1559, 0.543], ["O", 0.0218, 0.6005, 0.676], ["O", 0.1276, 0.6459, 0.4512], ["O", 0.332, 0.3403, 0.7779], ["O", 0.0022, 0.7977, 0.6159], ["O", 0.6516, 0.3543, 0.5262], ["O", 0.247, 0.4945, 0.7133], ["O", 0.3961, 0.6448, 0.7982], ["O", 0.3904, 0.9771, 0.7928], ["O", 0.7766, 0.6483, 0.5527], ["Ta", 0.7912, 0.9135, 0.4431], ["O", 0.8347, 0.677, 0.3079], ["Ta", 0.9757, 0.4501, 0.6366], ["O", 0.0318, 0.4422, 0.5201], ["O", 0.0118, 0.6857, 0.5324], ["O", 0.6047, 0.5922, 0.3454], ["O", 0.1153, 0.2743, 0.8281], ["O", 0.619, 0.9139, 0.8115], ["O", 0.8301, 0.8478, 0.3866], ["Ga", 0.7466, 0.0115, 0.5575], ["O", 0.3029, 0.7372, 0.6711], ["Ta", 0.3659, 0.4161, 0.4872], ["O", 0.3281, 0.7005, 0.5309], ["O", 0.6425, 0.8696, 0.3249], ["O", 0.437, 0.2232, 0.3517], ["Ta", 0.2512, 0.379, 0.6561], ["O", 0.8555, 0.5181, 0.4639], ["O", 0.164, 0.229, 0.6988], ["Ta", 0.6172, 0.2439, 0.3673], ["O", 0.6525, 0.1167, 0.7485], ["O", 0.6596, 0.8867, 0.5043], ["O", 0.4447, 0.8304, 0.4388], ["Ta", 0.9244, 0.8837, 0.8345], ["O", 0.6612, 0.5182, 0.8408], ["O", 0.1146, 0.9985, 0.5534], ["Ta", 0.9621, 0.4988, 0.4133], ["Ta", 0.7676, 0.8069, 0.3214], ["O", 0.8554, 0.4133, 0.7774], ["Ta", 0.7197, 0.3982, 0.823], ["O", 0.5131, 0.7866, 0.7245], ["O", 0.8515, 0.3199, 0.6807], ["O", 0.544, 0.0058, 0.8829], ["O", 0.4476, 0.0426, 0.514], ["Ta", 0.1356, 0.7743, 0.6424], ["O", 0.3614, 0.5596, 0.6219], ["O", 0.9334, 0.0948, 0.4482], ["Ta", 0.211, 0.9108, 0.7658], ["O", 0.6834, 0.9744, 0.4114], ["O", 0.6588, 0.1111, 0.563], ["O", 0.471, 0.571, 0.5237], ["O", 0.0494, 0.8368, 0.8018], ["O", 0.2858, 0.8622, 0.5981], ["Ta", 0.6197, 0.1912, 0.4979], ["O", 0.6688, 0.3753, 0.3126], ["Ta", 0.9228, 0.8462, 0.557], ["O", 0.4068, 0.1237, 0.6024], ["Ta", 0.5215, 0.888, 0.372], ["Ta", 0.1641, 0.8073, 0.3393], ["O", 0.6605, 0.6949, 0.2584], ["Ta", 0.352, 0.7112, 0.6055], ["O", 0.1396, 0.6155, 0.5982], ["O", 0.2096, 0.7297, 0.7633], ["Ta", 0.1331, 0.6253, 0.5164], ["O", 0.4285, 0.4002, 0.6787], ["O", 0.4753, 0.4102, 0.2687], ["O", 0.0463, 0.9794, 0.2139], ["O", 0.917, 0.9476, 0.2923], ["Ta", 0.1395, 0.1996, 0.7668], ["O", 0.8238, 0.9129, 0.5848], ["O", 0.0451, 0.6254, 0.3605], ["Ga", 0.0876, 0.968, 0.29], ["O", 0.0877, 0.3736, 0.6326], ["O", 0.8316, 0.4294, 0.8768], ["O", 0.7472, 0.511, 0.2228], ["Ta", 0.2842, 0.1495, 0.5682], ["Ta", 0.679, 0.5253, 0.2835], ["O", 0.954, 0.8027, 0.8904], ["Ta", 0.4902, 0.4212, 0.7418], ["O", 0.7466, 0.771, 0.8162], ["O", 0.1439, 0.8402, 0.2751], ["Ta", 0.5723, 0.0557, 0.8151], ["O", 0.9096, 0.0094, 0.8794], ["O", 0.318, 0.4067, 0.3521], ["O", 0.3465, 0.8737, 0.3524], ["O", 0.6072, 0.3618, 0.7577], ["O", 0.5868, 0.2235, 0.8375], ["Ta", 0.9428, 0.1827, 0.8568], ["O", 0.2478, 0.2642, 0.6041], ["O", 0.5947, 0.6067, 0.7502], ["Ta", 0.82, 0.5229, 0.5317], ["Ta", 0.8333, 0.2564, 0.7459], ["O", 0.5702, 0.2117, 0.4334], ["O", 0.3732, 0.264, 0.5166], ["Ga", 0.469, 0.0064, 0.5785], ["O", 0.8843, 0.8602, 0.492], ["O", 0.182, 0.8881, 0.6978], ["O", 0.9844, 0.0307, 0.79], ["O", 0.1745, 0.3204, 0.4919], ["O", 0.4617, 0.4213, 0.4322], ["O", 0.426, 0.6918, 0.3607], ["O", 0.5913, 0.0807, 0.3474], ["O", 0.2088, 0.1513, 0.284], ["O", 0.7901, 0.2209, 0.4795], ["O", 0.9527, 0.2844, 0.9064], ["O", 0.3479, 0.5601, 0.4468], ["O", 0.6029, 0.7124, 0.4361], ["Ta", 0.3545, 0.2937, 0.3141], ["O", 0.2196, 0.08, 0.7656], ["Ta", 0.4613, 0.5624, 0.3878], ["O", 0.0187, 0.3791, 0.4265], ["Ta", 0.98, 0.2534, 0.4861], ["O", 0.8618, 0.4511, 0.5882], ["Ta", 0.3167, 0.6703, 0.7347], ["Ta", 0.5753, 0.7492, 0.782], ["O", 0.5178, 0.8672, 0.5966], ["O", 0.1171, 0.9307, 0.3581], ["O", 0.8028, 0.3647, 0.382], ["O", 0.7983, 0.178, 0.8212], ["Ta", 0.4846, 0.731, 0.4828], ["O", 0.9792, 0.2304, 0.7484], ["H", 0.5721, 0.6839, 0.2541], ["H", 0.7938, 0.5865, 0.2012], ["H", 0.9663, 0.9848, 0.2217], ["H", 0.1142, 0.0697, 0.2046], ["H", 0.5499, 0.9288, 0.8933], ["H", 0.6954, 0.6138, 0.8333], ["H", 0.881, 0.3856, 0.8892], ["H", 0.9329, 0.821, 0.9224]]}, "structure_after_r2scan": {"lattice_angstrom": [[11.424, 0.0, 0.0], [-5.712, 9.894, 0.0], [0.0, 0.0, 27.668]], "sites_fractional": [["W", 0.1581, 0.6509, 0.0526], ["Se", 0.8253, 0.3179, 0.9921], ["Se", 0.8247, 0.3179, 0.113], ["W", 0.3269, 0.9849, 0.0518], ["Se", 0.9915, 0.6504, 0.992], ["Se", 0.9912, 0.6509, 0.113], ["W", 0.1583, 0.1515, 0.0522], ["Se", 0.8239, 0.8182, 0.9933], ["Se", 0.8246, 0.8168, 0.1129], ["W", 0.3246, 0.4845, 0.0524], ["Se", 0.9913, 0.1514, 0.9922], ["Se", 0.9926, 0.1517, 0.1132], ["W", 0.4917, 0.8173, 0.0525], ["Se", 0.1575, 0.4841, 0.992], ["Se", 0.1583, 0.4846, 0.1129], ["W", 0.4914, 0.3171, 0.0519], ["Se", 0.1589, 0.9847, 0.9919], ["Se", 0.1609, 0.9848, 0.1116], ["W", 0.657, 0.6499, 0.0525], ["Se", 0.3245, 0.318, 0.9917], ["Se", 0.3253, 0.3177, 0.1126], ["W", 0.8257, 0.9855, 0.0531], ["Se", 0.4911, 0.6507, 0.992], ["Se", 0.4912, 0.6506, 0.113], ["W", 0.6584, 0.1517, 0.0524], ["Se", 0.3252, 0.8168, 0.9918], ["Se", 0.3254, 0.8182, 0.1126], ["W", 0.8247, 0.4842, 0.0525], ["Se", 0.4929, 0.1516, 0.9913], ["Se", 0.4917, 0.1513, 0.1126], ["W", 0.992, 0.8173, 0.0525], ["Se", 0.6585, 0.4842, 0.9917], ["Se", 0.6568, 0.4833, 0.1124], ["W", 0.9916, 0.3178, 0.0526], ["Se", 0.6594, 0.9848, 0.9926], ["Se", 0.658, 0.9848, 0.113], ["O", 0.9151, 0.1703, 0.5464], ["O", 0.023, 0.5966, 0.6755], ["O", 0.1293, 0.6549, 0.4529], ["O", 0.3547, 0.35, 0.7743], ["O", 0.0009, 0.7992, 0.6184], ["O", 0.6535, 0.3643, 0.5267], ["O", 0.253, 0.4966, 0.7114], ["O", 0.4074, 0.6496, 0.7968], ["O", 0.3958, 0.971, 0.7919], ["O", 0.7808, 0.6553, 0.5552], ["Ta", 0.7915, 0.9144, 0.4456], ["O", 0.8341, 0.6782, 0.3092], ["Ta", 0.982, 0.4485, 0.6354], ["O", 0.0294, 0.4541, 0.521], ["O", 0.0161, 0.6969, 0.5347], ["O", 0.6075, 0.601, 0.349], ["O", 0.1467, 0.2653, 0.8306], ["O", 0.6338, 0.923, 0.8062], ["O", 0.831, 0.8512, 0.3887], ["Ga", 0.7498, 0.0158, 0.558], ["O", 0.3009, 0.7377, 0.6716], ["Ta", 0.3642, 0.4224, 0.4905], ["O", 0.3328, 0.711, 0.5324], ["O", 0.6427, 0.8736, 0.3265], ["O", 0.4359, 0.2296, 0.3544], ["Ta", 0.2547, 0.3716, 0.6532], ["O", 0.8587, 0.5343, 0.4657], ["O", 0.1602, 0.2351, 0.7003], ["Ta", 0.6143, 0.2478, 0.3703], ["O", 0.6572, 0.1218, 0.7461], ["O", 0.6641, 0.8908, 0.506], ["O", 0.4498, 0.8431, 0.4417], ["Ta", 0.9287, 0.8924, 0.8327], ["O", 0.6558, 0.5184, 0.8346], ["O", 0.1252, 0.9988, 0.554], ["Ta", 0.9618, 0.5073, 0.4156], ["Ta", 0.7653, 0.8065, 0.3239], ["O", 0.8592, 0.4214, 0.7759], ["Ta", 0.7161, 0.3976, 0.8204], ["O", 0.5128, 0.789, 0.7217], ["O", 0.8697, 0.3168, 0.6813], ["O", 0.5489, 0.0028, 0.88], ["O", 0.4274, 0.0704, 0.5246], ["Ta", 0.1344, 0.7737, 0.6444], ["O", 0.3628, 0.5595, 0.6213], ["O", 0.9286, 0.1004, 0.4527], ["Ta", 0.2164, 0.9069, 0.7671], ["O", 0.6867, 0.9779, 0.4127], ["O", 0.6462, 0.1024, 0.559], ["O", 0.4713, 0.5789, 0.526], ["O", 0.0598, 0.843, 0.8039], ["O", 0.2809, 0.8623, 0.5983], ["Ta", 0.6145, 0.1988, 0.501], ["O", 0.6694, 0.381, 0.3163], ["Ta", 0.9326, 0.8529, 0.558], ["O", 0.4129, 0.1273, 0.6128], ["Ta", 0.5239, 0.8942, 0.3738], ["Ta", 0.1652, 0.8117, 0.3414], ["O", 0.6594, 0.6936, 0.2605], ["Ta", 0.3531, 0.7118, 0.6077], ["O", 0.1435, 0.6173, 0.5986], ["O", 0.2082, 0.7242, 0.7633], ["Ta", 0.1379, 0.637, 0.5182], ["O", 0.4331, 0.3997, 0.6751], ["O", 0.48, 0.4122, 0.2704], ["O", 0.0388, 0.9668, 0.2159], ["O", 0.9157, 0.9454, 0.2948], ["Ta", 0.1623, 0.2015, 0.7682], ["O", 0.835, 0.9238, 0.5845], ["O", 0.0427, 0.6281, 0.362], ["Ga", 0.0867, 0.9702, 0.2898], ["O", 0.0962, 0.3744, 0.6282], ["O", 0.8268, 0.431, 0.8744], ["O", 0.7548, 0.5073, 0.224], ["Ta", 0.3024, 0.1425, 0.5669], ["Ta", 0.6836, 0.5274, 0.2823], ["O", 0.9596, 0.8203, 0.8901], ["Ta", 0.5078, 0.4318, 0.7367], ["O", 0.7531, 0.7729, 0.8133], ["O", 0.1449, 0.8434, 0.2772], ["Ta", 0.579, 0.0604, 0.8143], ["O", 0.9065, 0.0231, 0.8708], ["O", 0.3217, 0.4139, 0.3524], ["O", 0.3492, 0.8807, 0.3541], ["O", 0.6214, 0.3677, 0.7519], ["O", 0.5776, 0.2239, 0.8339], ["Ta", 0.9579, 0.1987, 0.8452], ["O", 0.2542, 0.253, 0.6043], ["O", 0.6065, 0.6186, 0.743], ["Ta", 0.8254, 0.5316, 0.5337], ["Ta", 0.8368, 0.2623, 0.7482], ["O", 0.5594, 0.2039, 0.4362], ["O", 0.3801, 0.2793, 0.5197], ["Ga", 0.4659, 0.009, 0.5851], ["O", 0.8915, 0.8646, 0.4928], ["O", 0.1817, 0.8869, 0.6991], ["O", 0.9982, 0.0304, 0.7838], ["O", 0.1718, 0.3304, 0.4942], ["O", 0.46, 0.4284, 0.4348], ["O", 0.4269, 0.6985, 0.3645], ["O", 0.5955, 0.0886, 0.3492], ["O", 0.2091, 0.1523, 0.2859], ["O", 0.7882, 0.2377, 0.4826], ["O", 0.9746, 0.3046, 0.8937], ["O", 0.3496, 0.5704, 0.4489], ["O", 0.6055, 0.718, 0.4389], ["Ta", 0.3545, 0.2968, 0.3147], ["O", 0.2397, 0.0848, 0.7662], ["Ta", 0.4611, 0.5654, 0.3894], ["O", 0.0175, 0.3858, 0.4284], ["Ta", 0.9775, 0.2618, 0.488], ["O", 0.8623, 0.453, 0.5897], ["Ta", 0.3193, 0.6678, 0.7353], ["Ta", 0.5846, 0.7565, 0.7782], ["O", 0.5174, 0.8735, 0.6012], ["O", 0.1168, 0.9331, 0.3602], ["O", 0.7972, 0.3709, 0.3877], ["O", 0.7902, 0.1891, 0.8211], ["Ta", 0.4845, 0.7359, 0.4844], ["O", 0.9887, 0.2469, 0.7653], ["H", 0.5715, 0.6821, 0.2539], ["H", 0.8263, 0.5749, 0.2044], ["H", 0.9607, 0.9788, 0.2179], ["H", 0.1046, 0.0383, 0.1954], ["H", 0.5721, 0.9425, 0.896], ["H", 0.6992, 0.6168, 0.8295], ["H", 0.8853, 0.3953, 0.8851], ["H", 0.9313, 0.8312, 0.9219]]}, "definitions": "The barrier for holes is the channel's valence edge less the insulator's, and that for electrons is the insulator's conduction edge less the channel's. By our own rule, the glass's valence edge passes over one filled level for every 20 anions, which in oxides usually puts it 0.2 to 0.7 eV under the highest, and with nitrogen can put it further. Its conduction edge passes over up to as many empty levels that are spread over fewer than ten atoms.", "run_times": ["r²SCAN and HSE06 on the channel in our DFT code, 2 runs (3 to 12 atoms): 24 to 45 s each on 16 vCPUs (AMD EPYC, Intel Xeon).", "melt, quench and vibrations of the glass with PET-MAD, 6 runs (102 atoms): 1,835 to 2,426 s each on 4 vCPUs (AMD EPYC).", "r²SCAN relaxation of the glass in our DFT code, 6 runs (102 atoms): 229 to 603 s each on 16 vCPUs (AMD EPYC).", "levels of the glass in our DFT code, once with HSE06 and twice with dielectric-dependent PBE0, 6 runs (102 atoms): 253 to 460 s each on 16 vCPUs (AMD EPYC, Intel Xeon).", "melt and quench of the film with PET-MAD, 16 runs (128 atoms): 971 to 2,256 s each on 4 vCPUs (AMD EPYC, Intel Xeon).", "relaxation of the sheet on the film with PET-MAD and D3, 16 runs (164 atoms): 318 to 765 s each on 4 vCPUs (AMD EPYC, Intel Xeon).", "r²SCAN+rVV10 relaxation of the stack in our DFT code, 16 runs (164 atoms): 89 to 148 s each on 16 vCPUs (AMD EPYC)."]}